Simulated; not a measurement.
{"property": "binding energies and charge levels of a defect pair", "host": "β-Ga₂O₃", "formula": "Ga2O3", "space_group": "C2/m", "defect": "In on a site of Ga next to Zn on a site of Ga", "symbol": "In_Ga–Zn_Ga", "method": "The defects' values and the gaps are calculated by DFT, and not measured. The main ones are the hybrid HSE06's, with PBE0's and r²SCAN's beside them where those were obtained. The program is the DFT code, a plane-wave PAW code, at 420 eV, with one mean-value k-point in each supercell. In every functional the cell is held at r²SCAN's lattice, and the host's sites and the distances between them are r²SCAN's. At each charge r²SCAN relaxed many starts in the small cell (sites, bonds made or broken, spins and random moves), and the best of those in the main cell. HSE06 then relaxed the best few at the charges that might be stable, with further starts where a carrier might settle on one atom. PBE0, whose gap is wider, relaxed HSE06's lowest states again. Charged cells have Kumagai and Oba's correction (Phys. Rev. B 89, 195205), by our own code, with the static permittivity. Band edges are the perfect crystal's in the same functional, a hybrid's from a coarse mesh plus r²SCAN's change to a fine one, and they aren't shifted to the measured gap. As a check of the size, r²SCAN's lowest structures were relaxed again in the large cell. There is no spin–orbit coupling, dispersion term or vibrational energy. Each run's spin is collinear and fixed. Open shells with no net spin were tried only on dangling bonds in a covalent crystal, or where some moments had turned over by themselves. Holes on separate anions were mostly tried only with parallel spins, so their net spin is undecided.", "known_error": "Against 60 measured levels of pairs, most of them in Si and none a deep one in an oxide, this method's HSE06 missed by 0.09 eV on average and by at most 0.42, so close levels or spins may be in the wrong order, and 14 of the 60 came out metastable or at or beyond a band's edge. Against 18 measured binding energies HSE06 missed by 0.21 eV on average and by at most 0.74, nearly always binding too strongly. Other functionals' values weren't checked against measurements. Levels in wide-gap oxides and nitrides are probably less sure, since they move with the share of exact exchange. The large cell moved about 95% of r²SCAN's levels and bindings by 0.09 eV or less, though it tends to move a layered host's further. Searching 61 defects again, with three times the random moves, found a lower state in HSE06 for 5 of them, by 0.2 to 0.5 eV, and at 7 of 183 stable charges.", "definitions": "The two parts are nearest neighbours of their kinds of site, and an interstitial lies beside its partner or on an atom beside it. A binding energy is the separate parts' energy less the pair's, so it's positive where they attract. At a fixed charge the parts share it in the cheapest way that their counted states allow, which may leave a hole (h⁺) or an electron (e⁻) to the crystal. At a given Fermi level each has its own stable charge, and electrons come and go at that level. A neutral defect is the lowest of its neutral state and its charged ones with their carriers given to the crystal, at the band's edge or self-trapped. Each charge has the lowest sites, shape and spin that were found for it, so a level may join states on unlike sites. Levels are thermodynamic. Stable charges, structures and unlabelled values are HSE06's. A level at or just beyond an edge is of a localised state, and may lie inside the real gap, above all where HSE06's is too narrow. Another functional's values are for the same charges, from its own valence band, and may lie outside its own gap. They're left out where no such state was obtained in it, or its lowest isn't counted. A state isn't counted if a carrier has over 30% of its weight spread on the far half of the atoms, so shallow, hydrogen-like levels are missing, and such a donor or acceptor shows as charged across the gap. Nor is one in which the host breaks down at an extreme charge, by joining its anions with more holes than the parts bring or by further atoms leaving their sites, though most that have a milder charge's shape do count, as do most pairs with v_O at +2. Such states weren't searched in full. A state's energy is its cell's less the perfect cell's, with its electrons exchanged at the valence band's top and no reservoir for its atoms. Its nearest atoms are in Å from its middle. An atom's moment is the spin in its share of the cell, which can be a neighbour's dangling bond's. A small v is a vacancy.", "band_gap_eV": {"HSE06": 4.18, "PBE0": 4.9, "r2SCAN": 3.03}, "binding_energies": {"at_fixed_charge": [{"reaction": "In_Ga(0) + Zn_Ga(+1) → In_Ga–Zn_Ga(+1)", "binding_eV": {"HSE06": -0.06, "PBE0": -0.06, "r2SCAN": -0.03, "r2SCAN_in_the_large_cell": -0.03}}, {"reaction": "In_Ga(0) + Zn_Ga(0) → In_Ga–Zn_Ga(0)", "binding_eV": {"HSE06": -0.03, "PBE0": -0.03, "r2SCAN": -0.01, "r2SCAN_in_the_large_cell": 0.0}}, {"reaction": "In_Ga(0) + Zn_Ga(-1) → In_Ga–Zn_Ga(-1)", "binding_eV": {"HSE06": 0.01, "PBE0": 0.01, "r2SCAN": 0.01, "r2SCAN_in_the_large_cell": 0.01}}], "by_fermi_level_in_HSE06": [{"fermi_level": "the host's own trapped hole's", "reaction": "In_Ga(0) + Zn_Ga(+1) → In_Ga–Zn_Ga(+1)", "binding_eV": {"HSE06": -0.06}}, {"fermi_level": "mid-gap", "reaction": "In_Ga(0) + Zn_Ga(-1) → In_Ga–Zn_Ga(-1)", "binding_eV": {"HSE06": 0.01}}, {"fermi_level": "the conduction band's bottom", "reaction": "In_Ga(0) + Zn_Ga(-1) → In_Ga–Zn_Ga(-1)", "binding_eV": {"HSE06": 0.01}}], "between_neutral_defects_in_HSE06": {"binding_eV": {"HSE06": -0.03}, "with_their_carriers_in_the_crystal": []}}, "stable_charges_in_HSE06": [1, 0, -1], "charge_transition_levels": [{"transition": "(+1/0)", "above_valence_band_eV": {"HSE06": 0.64, "PBE0": 1.01, "r2SCAN": -0.04, "r2SCAN_in_the_large_cell": -0.03}, "below_conduction_band_in_HSE06_eV": 3.55}, {"transition": "(0/-1)", "above_valence_band_eV": {"HSE06": 0.94, "PBE0": 1.33, "r2SCAN": 0.38, "r2SCAN_in_the_large_cell": 0.4}, "below_conduction_band_in_HSE06_eV": 3.24}], "parts_alone": {"In_Ga": {"stable_charges_in_HSE06": [0], "charge_transition_levels": []}, "Zn_Ga": {"stable_charges_in_HSE06": [1, 0, -1], "charge_transition_levels": [{"transition": "(+1/0)", "above_valence_band_eV": {"HSE06": 0.67, "PBE0": 1.05, "r2SCAN": -0.02, "r2SCAN_in_the_large_cell": -0.01}, "below_conduction_band_in_HSE06_eV": 3.51}, {"transition": "(0/-1)", "above_valence_band_eV": {"HSE06": 0.98, "PBE0": 1.36, "r2SCAN": 0.4, "r2SCAN_in_the_large_cell": 0.41}, "below_conduction_band_in_HSE06_eV": 3.21}]}}, "states": [{"method": "HSE06", "charge": 1, "stable_for_fermi_levels_eV": [0.0, 0.64], "net_spin_μB": 2, "structure": "One In lies on a 6-fold site of Ga, with 6 O at 2.07 to 2.19 Å. One Zn lies on a 4-fold site of Ga, with 4 O at 1.84 to 2.02 Å. Those two atoms are 3.62 Å apart. Its largest moments, in μB, are 0.74 on O, 0.68 on O, 0.27 on O and 0.21 on O.", "energy_eV": {"HSE06": -1349.675}, "of_which_Kumagai_Oba_correction_eV": 0.192, "nearest_atoms": ["In 1.60 0.78 0.31", "Zn -1.60 -0.78 -0.31", "O -1.82 -0.75 -2.14", "O -2.81 -0.74 1.13", "O -0.54 0.82 0.20", "O -0.39 -2.31 0.19", "O 1.91 2.44 -0.88", "O 1.86 -0.91 -0.86", "O 3.57 0.77 1.09", "O 1.42 2.39 1.79", "O 1.45 -0.84 1.79", "O -0.90 -2.27 2.54", "O -0.88 0.79 2.52"], "next_state_found": {"method": "HSE06", "higher_by_eV": {"HSE06": 0.08}, "net_spin_μB": 2, "structure": "One In lies on a 6-fold site of Ga, with 6 O at 2.06 to 2.20 Å. One Zn lies on a 4-fold site of Ga, with 4 O at 1.87 to 1.97 Å. Those two atoms are 3.31 Å apart. Its largest moments, in μB, are 0.87 on O, 0.71 on O and 0.23 on O."}}, {"method": "HSE06", "charge": 0, "stable_for_fermi_levels_eV": [0.64, 0.94], "net_spin_μB": 1, "structure": "One In lies on a 6-fold site of Ga, with 6 O at 2.07 to 2.20 Å. One Zn lies on a 4-fold site of Ga, with 4 O at 1.88 to 2.02 Å. Those two atoms are 3.35 Å apart. Its largest moments, in μB, are 0.86 on O.", "energy_eV": {"HSE06": -1349.039}, "of_which_Kumagai_Oba_correction_eV": 0, "nearest_atoms": ["In -1.66 0.00 0.21", "Zn 1.66 0.00 -0.21", "O 2.64 -1.60 -0.12", "O 2.64 1.60 -0.12", "O 0.27 0.00 1.08", "O 1.18 0.00 -2.17", "O -3.70 0.00 -0.16", "O -1.24 -1.65 -1.02", "O -1.24 1.65 -1.02", "O -1.82 1.64 1.67", "O -1.82 -1.64 1.67"], "next_state_found": {"method": "HSE06", "higher_by_eV": {"HSE06": 0.13}, "net_spin_μB": 1, "structure": "One In lies on a 6-fold site of Ga, with 6 O at 2.08 to 2.21 Å. One Zn lies on a 6-fold site of Ga, with 6 O at 1.97 to 2.22 Å. Those two atoms are 3.16 Å apart. Its largest moments, in μB, are 0.85 on O."}}, {"method": "HSE06", "charge": -1, "stable_for_fermi_levels_eV": [0.94, 4.18], "net_spin_μB": 0, "structure": "One In lies on a 6-fold site of Ga, with 6 O at 2.09 to 2.21 Å. One Zn lies on a 6-fold site of Ga, with 6 O at 2.00 to 2.25 Å. Those two atoms are 3.17 Å apart.", "energy_eV": {"HSE06": -1348.098}, "of_which_Kumagai_Oba_correction_eV": 0.104, "nearest_atoms": ["In -0.86 -0.76 -1.09", "Zn 0.86 0.76 1.09", "O 2.84 0.75 1.37", "O 0.46 2.38 2.22", "O 0.44 -0.88 2.22", "O -2.91 -0.77 -1.47", "O -0.46 0.90 -2.32", "O -0.50 -2.44 -2.31", "O -1.09 0.87 0.31", "O 1.13 -0.89 -0.37", "O -1.03 -2.41 0.36", "O 1.01 2.40 -0.44"], "next_state_found": {"method": "HSE06", "higher_by_eV": {"HSE06": 0.03}, "net_spin_μB": 0, "structure": "One In lies on a 6-fold site of Ga, with 6 O at 2.08 to 2.21 Å. One Zn lies on a 4-fold site of Ga, with 4 O at 1.91 to 1.97 Å. Those two atoms are 3.31 Å apart."}}], "search": {"charges_tried": [-3, -2, -1, 0, 1, 2], "r2SCAN_relaxations_in_the_small_cell": 337, "r2SCAN_relaxations_in_the_main_cell": 26, "HSE06_relaxations": 22}, "host_crystal": {"lattice": "relaxed in r²SCAN", "primitive_cell_Å": ["0.0000 3.0389 0.0000", "-1.3883 0.0000 5.6397", "6.1273 -1.5195 0.0024"], "atoms_Å": ["Ga 0.7000 0.0000 1.6630", "Ga 4.0390 1.5195 3.9792", "Ga 3.9246 0.0000 1.0480", "Ga 0.8144 1.5195 4.5941", "O 1.1667 0.0000 3.4363", "O 3.5723 1.5195 2.2059", "O 2.0360 0.0000 0.3591", "O 2.7030 1.5195 5.2830", "O 5.0319 0.0000 4.2674", "O -0.2929 1.5195 1.3748"], "static_permittivity_in_r2SCAN_xx_yy_zz": [10.2, 10.4, 12.2], "supercells": {"small": {"atoms": 80, "nearest_image_Å": 9.5}, "main": {"atoms": 170, "nearest_image_Å": 12.6, "matrix": [[-2, -2, -1], [-4, 1, 0], [1, -1, -2]], "k_point": [0.23, -0.188, -0.083]}, "large": {"atoms": 340, "nearest_image_Å": 16.3}}}, "notes_on_the_results": {"notes_with_values_in_HSE06_unless_they_name_another_method": ["In HSE06 the host traps a hole by itself, 0.24 eV from the band's edge, so a further one that a defect holds no more than 0.05 eV deeper isn't counted."]}, "run_times": ["search of many r²SCAN relaxations, four at a time, in the small cell, 8 runs (80 atoms): 769 to 1,576 s each on 16 vCPUs (AMD EPYC).", "r²SCAN relaxation, in the main cell, 27 runs: 52 to 326 s each on 8 vCPUs (AMD EPYC, Intel Xeon).", "HSE06 band edges, in the primitive cell (10 atoms): 16 s on 32 vCPUs (AMD EPYC).", "r²SCAN band edges, in the primitive cell, 2 runs (10 atoms): 4 to 44 s each on 32 vCPUs (AMD EPYC).", "HSE06 relaxation, in the main cell, 23 runs: 7 to 37 s each on one H100.", "r²SCAN relaxation, in the large cell: 58 s on 32 vCPUs (AMD EPYC).", "r²SCAN relaxation, in the large cell, 4 runs: 7 to 14 s each on one H100.", "PBE0 relaxation, in the main cell, 5 runs: 6 to 14 s each on one H100.", "PBE0 band edges, in the primitive cell (10 atoms): 13 s on 32 vCPUs (AMD EPYC)."]}